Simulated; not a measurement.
{"formula": "MgAgAl3", "space_group": "P-1", "property": "optical response and colour of a metal", "method": {"name": "r²SCAN", "program": "dft", "known_error": "In our tests on 21 metals, its reflectance near 633 nm missed the measured one by 4 percentage points in the median, but by 19 to 28 in copper, TiN and AuAl₂, and in an earlier test by 38 in VN."}, "notes": ["The spectrum is that of independent particles, without local fields or spin–orbit coupling. The free electrons' damping isn't calculated, but taken as 0.1 eV. The transitions between bands are smeared by 0.1 eV, and their lifetimes, which would smooth peaks and dips, are left out.", "A reflectance is a flat surface's at normal incidence, and the colour is that of its mirror reflection in daylight. They and ε are means over polarisations. The film is free-standing and has that mean ε, and the sunlight is AM1.5G. The sphere is far smaller than the wavelength, and a value for a range is a mean over photon energy.", "r²SCAN puts the filled d bands of Ag too high, so any transitions from them begin too low, in a true metal by some tenths of an eV.", "The lowest plasmon is taken as the first energy at which ε₁ rises through zero with an ε₂ under 2, or under 5 if that zero is sharp. The strongest peak of energy loss can lie far higher. Over 8 eV ε₁ often grazes zero, so the plasmon can be many eV wide, and another zero could have counted. Its energy hasn't been tested against measurement.", "The remaining notes are on the crystal's structure and ground state.", "The crystal's structure is within 0.1 Å of space group C2/m."], "caution": "The crystal's structure or ground state is in some doubt; see the notes after the results.", "structure": {"cell": {"a": 5.425, "b": 5.336, "c": 6.94, "alpha": 75.75, "beta": 66.99, "gamma": 89.79}, "sites": [["Mg", "2i", 0.4279, 0.2139, 0.1451], ["Ag", "1a", 0, 0, 0], ["Ag", "1c", 0, 0.5, 0], ["Al", "2i", 0.1059, 0.6629, 0.3064], ["Al", "2i", 0.1986, 0.8829, 0.6001], ["Al", "2i", 0.4107, 0.3357, 0.6931]], "relaxed_in": "r²SCAN", "starting_structure": "a calculated one from the Alexandria database"}, "values": {"unscreened_plasma_energy_of_free_electrons_eV": 6.62, "least_unscreened_plasma_energy_over_polarisations_eV": 5.58, "polarisation_of_plasmon_and_onset": "in the direction in which the crystal conducts best", "lowest_plasmon_eV": 13.92, "interband_onset_eV": null, "reflectance_percent": {"450 nm": 81, "550 nm": 80, "633 nm": 80, "650 nm": 80}, "permittivity_at_633_nm": {"ε1": -30, "ε2": 29}, "interband_ε2": {"0.5 eV": 153, "0.75 eV": 98, "1 eV": 68, "1.25 eV": 55, "1.5 eV": 43, "2 eV": 27, "3 eV": 10, "5 eV": 2.0}, "plasmonic_quality_−ε1/ε2_at_633_nm": 1.0, "colour_CIELAB": {"L*": 92, "a*": 0, "b*": -1, "C*": 1}, "sunlight_absorbed_by_an_opaque_piece_percent": 19, "daylight_through_a_10_nm_film_percent": 12, "width_of_hyperbolic_range_eV": 0.0, "absorption_of_a_small_sphere_in_water_um2_per_um3": {"400 to 700 nm": 6.3, "700 to 1350 nm": 1.8}, "mean_interband_ε2_from_800_to_2500_nm": 78}, "ground_state": {"method": "r²SCAN", "program": "dft", "energy_above_hull_meV_per_atom": 109, "magnetic_order": "none"}, "notes_on_the_results": {"notes": ["The free electrons' plasma energy is 6.62 eV (7.3 at 24° from b, 6.9 at 4° from a and 5.6 at 45° from c). The plasmon is given for light polarised in the direction in which the crystal conducts best. With the transitions between bands, the lowest plasmon lies at 13.92 eV, where that polarisation's ε₁ rises through zero and ε₂, with the free electrons' part, is 0.49.", "For light polarised in the direction in which the crystal conducts best, the ε₂ of the transitions between bands is already over 1 at 0.3 eV, the lowest energy that is looked at, so no onset is given. A clear window, in which it stays under 1 just above the plasmon, is looked for only where the plasmon lies under 5 eV.", "At 633 nm, depending on the polarisation, the reflectance runs from 74 to 84%, a contrast of 9 points by the unrounded values.", "The absorption of a small sphere of it in water has no strong, clear peak between 0.5 and 5 eV, but rises to 100 μm² per μm³ by 5 eV. The sphere's plasmon needs ε₁ near −3.5 and a small ε₂.", "The remaining notes are on the crystal's structure and ground state.", "The crystal's relaxation moved far from the starting structure.", "Another structure of this formula, one built by analogy with a form of SrAgAl₃, in space group I4mm, lies 24 meV per atom below the crystal."]}, "run_times": {"this_property": ["r²SCAN single point with independent-particle optics (10 atoms, 336 k-points, 168-point k-mesh for the optics, 93 bands, k·p interpolation between the k-points): 55 s on 16 vCPUs (Intel Xeon)."]}}